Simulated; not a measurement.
{"formula": "Mg54Ag17", "space_group": "Immm", "property": "orbital make-up of the electronic states", "method": {"name": "r²SCAN, with Löwdin's projections of the states", "program": "our DFT code", "known_error": "In our tests on 61 crystals, our DFT code and VASP agreed within 0.05 eV on a centre and 1 point on a share nine times in ten, but another choice of orbitals often changes a share by 10 to 60% of itself, and typically moves a centre by 0.1 eV, or by 0.3 for an early metal's d and 0.7 for a metal's p."}, "notes": ["Our DFT code projects the states on free atoms' orbitals, made orthogonal by Löwdin's method, and our own script averages over energy, so counts and shares are approximate.", "A shell's centre is the mean energy of the middle 80% of its filled states, over all its element's atoms, and its marks are the means around their 10% and 90% points. Its count includes its share of the bonds, so a formally empty shell has one too.", "Energies are from the Fermi level, and states are counted down to −12 eV. A shell may have gaps between its marks, so its centre is a mean and needn't be a level. Weight in a distant band can pull a mark far out, and the centre too.", "Densities of states are of both spins, and are converged to about 5%, except beside narrow peaks and in dips. Those at the Fermi level are averaged over about 0.1 eV, so beside a steep edge they take in its tail."], "caution": "Some of these results are doubtful; see the notes after them.", "values": {"filled_shells": {"Ag 4d": {"electrons_per_atom": 9.9, "centre_eV": -5.5, "lower_mark_eV": -6.0, "upper_mark_eV": -4.9}}, "states_at_the_fermi_level_per_eV_per_atom": 0.32, "mean_states_per_eV_per_atom_in_ranges_from_the_fermi_level": {"−1.5 to 0 eV": 0.35, "−0.3 to 0 eV": 0.31, "0 to 0.3 eV": 0.29, "0 to 1.5 eV": 0.3}, "shares_at_the_fermi_level_percent": {"Ag 4d": 2, "the rest": 98}, "states_at_the_fermi_level_per_eV_per_atom_of_its_element": {"Ag 4d": 0.023}}, "structure": {"cell": {"a": 14.087, "b": 14.11, "c": 14.56}, "sites": [["Mg", "4e", 0.3857, 0, 0], ["Mg", "4g", 0, 0.3843, 0], ["Mg", "4i", 0, 0, 0.3546], ["Mg", "8l", 0, 0.1794, 0.1038], ["Mg", "8l", 0, 0.3173, 0.4018], ["Mg", "8m", 0.111, 0, 0.1691], ["Mg", "8m", 0.398, 0, 0.3362], ["Mg", "8n", 0.175, 0.1085, 0], ["Mg", "8n", 0.3727, 0.3932, 0], ["Mg", "16o", 0.1182, 0.1813, 0.2867], ["Mg", "16o", 0.1885, 0.3099, 0.1086], ["Mg", "16o", 0.1923, 0.3866, 0.3207], ["Ag", "2a", 0, 0, 0], ["Ag", "4f", 0.1898, 0.5, 0], ["Ag", "4j", 0.5, 0, 0.1698], ["Ag", "8l", 0, 0.333, 0.2107], ["Ag", "8m", 0.2015, 0, 0.3337], ["Ag", "8n", 0.3323, 0.2071, 0]], "relaxed_in": "r²SCAN", "starting_structure": "a measured one from the Crystallography Open Database"}, "ground_state": {"method": "r²SCAN", "program": "our DFT code", "energy_above_hull_meV_per_atom": 0, "magnetic_order": "none"}, "notes_on_the_results": {"notes": ["Within 1.5 eV of the Fermi level the density of states, per eV and atom and averaged over about 0.1 eV, is highest (0.40) at −1.20 eV. Within 1.5 eV of the Fermi level it is lowest (0.24) at +0.40 eV.", "The rest of the states lies in shells that aren't named, such as most elements' outer s, or in no orbital, as between the atoms. At the Fermi level it is so large that the named shells are a poor description. Most metals' empty p shells aren't projected on, so their neighbours' counts and shares take in part of that weight."]}, "run_times": {"this_property": ["Our DFT code, r²SCAN single point with density of states (71 atoms, 4×4×4 k-mesh, 7×7×7 k-mesh for the density of states): 13 min on 16 vCPUs (AMD EPYC)."]}}